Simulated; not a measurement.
{"formula": "La2Pd4InGa", "space_group": "P-3m1", "property": "surface energy and work function", "of": {"face": "(1 0 -1 0)", "termination": "half a plane of InGa, with LaPd2 at 1.32 Å beneath it as cut"}, "method": {"name": "r²SCAN on a slab", "program": "dft", "known_error": "In our r²SCAN tests, work functions were 0.2 eV too low on average and up to 0.7 (37 faces of 16 crystals), and five elements' mean surface energies within 21% of measurement; compounds' are untested."}, "notes": ["The surface stress is rough: in our test on one face of a metal, it went from 0.8 to 1.9 N/m with the mesh and the thickness.", "The cut leaves half of one plane on each side, and a face that ends in a whole plane can have very different values.", "The slab is bare and stoichiometric. A learned potential (PET-OMat) chose its cut and starting positions, from which r²SCAN relaxed it. A reconstruction may have been missed, and no other thickness was tried."], "structure": {"cell": {"a": 4.558, "c": 9.497}, "sites": [["La", "2d", "1/3", "2/3", 0.2548], ["Pd", "2d", "1/3", "2/3", 0.568], ["Pd", "2d", "1/3", "2/3", 0.9226], ["In", "1a", 0, 0, 0], ["Ga", "1b", 0, 0, 0.5]], "relaxed_in": "r²SCAN", "starting_structure": "a calculated one from the Open Quantum Materials Database", "slab": {"atoms": 48, "thickness_A": 11.8, "surface_cell": {"a": 9.12, "b": 9.5, "gamma": 90.0}}}, "values": {"surface_energy_J_per_m2": 1.17, "work_function_eV": 3.7, "tensile_surface_stress_averaged_over_directions_N_per_m": 1.3, "outer_atoms_move_out_from_slab_middle_A": {"In": -0.02, "Ga": -0.42}}, "ground_state": {"method": "r²SCAN", "program": "dft", "energy_above_hull_meV_per_atom": 29, "magnetic_order": "none"}, "notes_on_the_results": {"notes": ["The cut breaks 9.2 La–Pd (3.12 Å), 6.9 La–Ga (3.51 Å), 6.9 La–In (3.58 Å), 6.9 Pd–Ga (2.71 Å), 6.9 Pd–In (2.73 Å) and 4.6 Pd–Pd (2.93 to 3.01 Å) bonds per nm², for the two new faces together."]}, "run_times": {"this_property": ["The learned potential PET-OMat, first guess at the structure, which DFT may not use (8 atoms): 11 s on 4 vCPUs (AMD EPYC).", "The learned potential PET-OMat, screening and relaxations of candidate slabs, 4 runs (at most 112 atoms): from 27 s (1 face) to 3.2 min (12 faces) on 16 vCPUs, summing to 5.2 min.", "r²SCAN relaxation in a fixed cell, 4 runs (cell with vacuum): from 24 s (16 atoms, 64 k-points, 4 steps) to 3.2 min (48 atoms, 16 k-points, 5 steps) on 16 vCPUs, summing to 5.9 min.", "r²SCAN single point, 7 runs: from 36 s (16 atoms, 612 k-points) to 4.3 min (48 atoms, 36 k-points, cell with vacuum) on 16 vCPUs, summing to 11 min.", "r²SCAN single point (8 atoms, 1,008 k-points): 33 s on 4 vCPUs (Intel Xeon).", "Together these used 5.8 vCPU-hours.", "These runs were for 4 cuts of its faces together."]}}